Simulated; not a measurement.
{"formula": "SrThV2O8", "space_group": "I-4m2", "property": "spin–orbit splittings at the band edges", "method": {"name": "r²SCAN with spin–orbit coupling", "program": "dft", "known_error": "In our tests on 11 semiconductors with no atom heavier than tellurium, r²SCAN's split-off energies were typically 5% under the measured ones (in Carrier and Wei, arXiv:cond-mat/0403409), while its gaps are usually too narrow, and its spin splittings have had only one test against measurement (Sakano et al., arXiv:1205.3005)."}, "notes": ["The bands, and so the gap, were made self-consistent with spin–orbit coupling, with no atom moved.", "Coordinates of k are in the reciprocal axes of the conventional cell.", "The remaining notes are on the crystal's structure and ground state.", "In our tests on thirteen oxides of pentavalent V, the gap in r²SCAN was from 13% narrower than the measured one to 30% wider, and more often wider."], "structure": {"cell": {"a": 7.413, "c": 6.484}, "sites": [["Sr", "2a", 0, 0, 0], ["Th", "2c", 0, 0.5, 0.25], ["V", "2b", 0, 0, 0.5], ["V", "2d", 0, 0.5, 0.75], ["O", "8i", 0.1845, 0, 0.6593], ["O", "8i", 0.3277, 0, 0.0749]], "relaxed_in": "r²SCAN", "starting_structure": "a guess, made by putting other elements into another crystal's structure, and relaxing or resizing it with learned potentials"}, "values": {"r²SCAN_gap_without_the_coupling_eV": 3.45, "r²SCAN_gap_with_the_coupling_eV": 3.45, "valence_top_at": "near k = (0, 0, 0.17)", "conduction_bottom_at": "Γ", "valence_spin_splitting_meV": 0, "conduction_spin_splitting_meV": 0, "conduction_spin_splitting_coefficient_α_eV_Å": "under 0.05"}, "ground_state": {"method": "r²SCAN", "program": "dft", "energy_above_hull_meV_per_atom": 0, "magnetic_order": "none"}, "notes_on_the_results": {"notes": ["Without the coupling, neither edge is a threefold level that lies clear of the other bands, so no split-off energy is given.", "Spins at the valence edge: the band's two branches lie within 1 meV of each other. The edge lies 0.161 Å⁻¹ from Γ, where time reversal makes them meet, and 1.3 meV higher than the band there. That is more than the splitting, so the edge has been moved by something else, and no linear coefficient describes it.", "Spins at the conduction edge: the band's two branches lie within 1 meV of each other. Near Γ they have no splitting that is linear in k, or one with a coefficient under 0.05 eV Å."]}, "run_times": {"this_property": ["r²SCAN+SOC single point with band energies (12 atoms, 45 k-points, with a search for the band edges over many further k-points): 22 s on 16 vCPUs (AMD EPYC)."]}}